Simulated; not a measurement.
{"formula": "NiSnTeO6", "space_group": "P-31c", "property": "orbital make-up of the electronic states", "method": {"name": "r²SCAN+U (U = 2.4 eV on Ni), with Löwdin's projections of the states", "program": "our DFT code", "known_error": "In our tests on eleven compounds of Cr to Ni, VASP's U, which acts on other orbitals than our DFT code's, gave the d states 1 to 9 points more of the valence edge, in one made the lowest empty state another band's, and moved the d states' centre up by up to 0.4 eV and the anion's p down by up to 0.6 in the five where those were compared, while another choice of orbitals often changes a share by 10 to 60% of itself."}, "notes": ["Our DFT code projects the states on free atoms' orbitals, made orthogonal by Löwdin's method, and our own script averages over energy, so counts and shares are approximate.", "A shell's centre is the mean energy of the middle 80% of its filled states, over all its element's atoms, and its marks are the means around their 10% and 90% points. Its count includes its share of the bonds, so a formally empty shell has one too.", "What a shell has below the lowest energy that is counted, as in the 2s bands of N, O and F, is left out, so its count can be short.", "Energies are from the valence-band top, and states are counted down to −12 eV, or −17 for Sn 5s and Te 5s. A shell may have gaps between its marks, so its centre is a mean and needn't be a level. Weight in a distant band can pull a mark far out, and the centre too.", "The U lowers the filled states of the shell that it acts on and raises the empty ones, so these figures depend on its size.", "The shares of the highest filled and the lowest empty state are means over any states that are degenerate with them. Those within 0.3 eV can differ, since a flatter band nearby can outweigh that state.", "These states are calculated without spin–orbit coupling, which would split Sn 5p and Te 5p.", "The remaining notes are on the crystal's structure and ground state.", "In our tests on oxides of divalent Mn or Ni, the gap in r²SCAN with a U was mostly too narrow, by up to 1.8 eV.", "r²SCAN+U can choose the wrong magnetic order, or give one to a crystal that really has none."], "caution": "Some of these results are doubtful; see the notes after them.", "structure": {"cell": {"a": 5.196, "c": 8.834}, "sites": [["Ni", "2b", 0, 0, 0], ["Sn", "2c", "1/3", "2/3", 0.25], ["Te", "2d", "2/3", "1/3", 0.25], ["O", "12i", -0.0189, 0.3392, 0.13]], "relaxed_in": "r²SCAN+U (U = 2.4 eV on Ni)", "starting_structure": "a guess, made by putting other elements into a known structure and scaling its cell"}, "values": {"filled_shells": {"Ni 3d": {"electrons_per_atom": 8.2, "centre_eV": -2.61, "lower_mark_eV": -4.8, "upper_mark_eV": -1.1}, "Sn 5s": {"electrons_per_atom": 0.6, "centre_eV": -6.54, "lower_mark_eV": -8.5, "upper_mark_eV": -5.0}, "Sn 5p": {"electrons_per_atom": 0.9, "centre_eV": -4.11, "lower_mark_eV": -6.0, "upper_mark_eV": -2.1}, "Te 5s": {"electrons_per_atom": 0.7, "centre_eV": -9.64, "lower_mark_eV": -10.0, "upper_mark_eV": -8.4}, "Te 5p": {"electrons_per_atom": 1.2, "centre_eV": -5.45, "lower_mark_eV": -6.2, "upper_mark_eV": -3.3}, "O 2p": {"electrons_per_atom": 5.0, "centre_eV": -2.68, "lower_mark_eV": -6.1, "upper_mark_eV": -0.5}}, "shares_within_0.3_eV_of_the_valence_band_top_percent": {"O 2p": 91, "Ni 3d": 8, "the rest": 1}, "shares_within_0.3_eV_of_the_conduction_band_bottom_percent": {"O 2p": 23, "Te 5s": 19, "Sn 5s": 16, "the rest": 42}, "shares_of_the_highest_filled_state_percent": {"O 2p": 89, "Ni 3d": 10, "the rest": 1}, "shares_of_the_lowest_empty_state_percent": {"Te 5s": 19, "O 2p": 19, "Sn 5s": 17, "the rest": 46}}, "ground_state": {"method": "r²SCAN+U", "program": "our DFT code", "energy_above_hull_meV_per_atom": 94, "magnetic_order": "antiferromagnetic"}, "notes_on_the_results": {"notes": ["The rest of the states lies in shells that aren't named, such as most elements' outer s, or in no orbital, as between the atoms. At the conduction-band bottom it is so large that the named shells are a poor description. Most metals' empty p shells aren't projected on, so their neighbours' counts and shares take in part of that weight.", "The remaining notes are on the crystal's structure and ground state.", "The crystal lies 94 meV per atom above another structure of this formula, one built by analogy with a form of NiPtTeO₆, in space group P4_2nm."]}, "run_times": {"this_property": ["Our DFT code, r²SCAN+U single point with density of states (18 atoms, 108 k-points, 1,183-point k-mesh for the density of states, spin-polarised): 59 s on 16 vCPUs (AMD EPYC)."]}}